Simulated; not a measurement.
{"formula": "Sc2HfPt3", "space_group": "Immm", "property": "relaxed structure and formation energy", "method": {"name": "r²SCAN", "program": "our DFT code", "known_error": "On alloys and other crystals with few anions or none in our tests, it missed measured formation enthalpies by 0.05 eV per atom and volumes by 1.5% on average. Its competing phases and elements may have used any of our builds. Put on one zero, their energies agreed within 0.13 meV per atom in nine of ten, but about one magnetic run in fifty ended in another state."}, "notes": ["The values with spin–orbit coupling rest on a further run, with no atom moved. All the others leave it out. In our tests on six compounds, our DFT code and VASP differed by 0.01 eV per atom on average in the coupling's effect on the formation energy.", "The hull is built from a list of measured and predicted phases of these elements, in the same method. Most of those were relaxed by a learned potential and then loosely by DFT, which in a few left the potential's cell as it was.", "In our tests the cohesive energies of 22 transition metals missed by 0.4 eV per atom on average, and a compound carries its elements' errors in proportion.", "The states at the Fermi level are averaged over about 0.1 eV.", "A label such as Pt1 counts that element's sites, in the structure's order.", "The formation energy is relative to hcp Sc (ferromagnetic in r²SCAN, unlike the real metal; the moments lower that metal by about 40 meV per Sc atom), hcp Hf and fcc Pt.", "Our list of phases has no other structure of this formula, so none was compared."], "structure": {"cell": {"a": 3.41, "b": 4.336, "c": 15.083}, "sites": [["Sc", "4i", 0, 0, 0.3226], ["Hf", "2b", 0, 0.5, 0.5], ["Pt", "2d", 0.5, 0, 0.5], ["Pt", "4i", 0, 0, 0.1407]], "relaxed_in": "r²SCAN", "before_relaxation": {"source": "a calculated one from the Alexandria database", "space_group": "Pmmn", "origin_choice": 2, "cell": {"a": 4.72, "b": 14.518, "c": 3.199}, "sites": [["Sc", "4e", 0.25, 0.5789, 0.0068], ["Hf", "2a", 0.25, 0.25, 0.9923], ["Pt", "2b", 0.25, 0.75, 0.5012], ["Pt", "4e", 0.25, 0.0943, 0.4861]]}}, "values": {"formation_energy_eV_per_atom": -1.278, "energy_above_hull_meV_per_atom": 9, "cohesive_energy_eV_per_atom": 6.52, "band_gap_eV": 0.0, "states_at_fermi_level_per_eV_per_atom": 0.51, "unenhanced_sommerfeld_coefficient_mJ_per_K2_per_mol_of_atoms": 1.2, "density_g_per_cm3": 12.71, "volume_Å3_per_atom": 18.59, "magnetic_order": "none", "formation_energy_with_spin_orbit_eV_per_atom": -1.263, "band_gap_with_spin_orbit_eV": 0.0, "states_at_fermi_level_with_spin_orbit_per_eV_per_atom": 0.4, "dimensions_of_bonding": 3, "is_polar": false, "nearest_neighbours_Å": {"Hf–Pt": 2.72, "Sc–Pt": 2.74}, "neighbours": {"Sc": "7 Pt (1 at 2.74, 4 at 2.81 and 2 at 3.17 Å), 6 Sc (2 at 3.41 and 4 at 3.52 Å) and 2 Hf at 3.44 Å", "Hf": "8 Pt (4 at 2.72 and 4 at 2.76 Å), 2 Hf at 3.41 Å and 4 Sc at 3.44 Å", "Pt1": "4 Hf at 2.76 Å, 4 Pt at 3.03 Å and 4 Sc at 3.17 Å", "Pt2": "2 Hf at 2.72 Å, 5 Sc (1 at 2.74 and 4 at 2.81 Å) and 2 Pt at 3.03 Å"}, "lowest_mixture_of_other_formulas": [{"formula": "ScPt", "space_group": "Cmcm", "share_of_atoms": 0.667, "formation_energy_eV_per_atom": -1.32, "structure_is_from": "OQMD"}, {"formula": "HfPt", "space_group": "Cmcm", "share_of_atoms": 0.333, "formation_energy_eV_per_atom": -1.221, "structure_is_from": "the Materials Project"}], "energy_above_that_mixture_meV_per_atom": 9}, "notes_on_the_results": {"notes": ["DFT reaches this structure both by itself and after a learned potential has taken the relaxation's first steps. No distortion of lower symmetry was looked for, except any that an order of spins or orbitals brings, so the crystal may be unstable against one.", "The crystal's relaxation began in space group Pmmn with 12 atoms in the primitive cell, and ended within 0.03 Å of the higher symmetry of space group Immm.", "The ScPt in the mixture lies 15 meV per atom below a measured form, which is in space group Pm-3m (COD 1523662).", "The relaxed crystal is itself among the listed phases, one built by analogy with a form of Sc₂TiPt₃.", "No lower state came from starting with parallel or opposed spins."]}, "run_times": {"relaxation_and_ground_state": ["The learned potential PET-MAD, first guess at the structure, which DFT may not use (12 atoms): 22 s on 4 vCPUs (AMD EPYC).", "Our DFT code, r²SCAN single point, 22 runs: from 11 s (6 atoms, 400 k-points, light settings) to 62 s (12 atoms, 140 k-points, spin-polarised, light settings) on 4 vCPUs (Intel Xeon), summing to 11 min.", "Our DFT code, r²SCAN single point, 6 runs (spin-polarised, light settings): from 6 s (12 atoms, 140 k-points) to 62 s (24 atoms, 96 k-points) on 16 vCPUs, summing to 2.4 min.", "Our DFT code, r²SCAN relaxation, 3 runs (12 atoms): from 16 s (168 k-points, 4 steps) to 34 s (168 k-points, 7 steps) on 16 vCPUs (Intel Xeon), summing to 81 s.", "Our DFT code, r²SCAN relaxation, 3 runs: from 20 s (6 atoms, 336 k-points, 5 steps) to 54 s (12 atoms, 70 k-points, 9 steps) on 4 vCPUs (Intel Xeon), summing to 1.9 min.", "Our DFT code, r²SCAN single point with band energies (6 atoms, 392 k-points, bands at 340 k-points): 12 s on 16 vCPUs (Intel Xeon).", "Our DFT code, r²SCAN single point with density of states (6 atoms, 200 k-points, 1,600-point k-mesh for the density of states): 25 s on 4 vCPUs (Intel Xeon).", "Our DFT code, r²SCAN+SOC single point with density of states (6 atoms, 200 k-points, 1,600-point k-mesh for the density of states): 42 s on 16 vCPUs (Intel Xeon).", "Together these used 2.1 vCPU-hours."]}}